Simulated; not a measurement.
{"material": "amorphous SiO₂/largely crystalline HfO₂ with an oxide layer of 75% Po and 25% Ra", "family": "dipole layers between amorphous silica and largely crystalline hafnia", "design": {"dopant": "Ra", "codopant": "Po", "share": 75}, "added_cations_1e14_per_cm2": {"Po": 5.44, "Ra": 1.81}, "method": "Learned potentials made this structure. NEP89 quenched the two films, and PET-MAD relaxed them, and then, with every mass set to 25 u, melted the middle of the stack at 5000 K, held it at 3200 K for 4.5 ps, cooled it to 1400 K in 9 ps and then to 100 K, and relaxed it. r²SCAN at 500 eV (PAW, Γ point, dipole correction) then relaxed it for up to 12 steps, towards 0.12 eV/Å. Atoms tagged 0 stayed where the potentials put them, and those tagged 2 moved as one body. The undoped stacks' and crystalline oxides' values were calculated beforehand in the DFT code, with the same PAW files. A threshold shift is the vacuum step of a blank, which is the same stack with a layer of HfO₂, less this stack's.", "check_against_measurements": "This method missed its check: for six elements, differences between mean shifts were 0.32 V off, where 0.25 was allowed and predicting no change gives 0.44. That supports a large change's direction, and not its size. The other quantities are unchecked. No measured shift was compared for Po. No measured shift was compared for Ra.", "limits": "There is no silicon channel, gate metal or fixed charge, and the layer was put at the interface by hand. The potentials have no explicit long-range electrostatics. PET-MAD's energies favour large dipoles more than r²SCAN's do, so it probably exaggerates differences between layers. The slab's free faces can set its gap. The melt's height is fixed by an assumed volume for each oxide, which the added thickness mostly repeats.", "note": "This is one small glass. Its step scatters from glass to glass by 0.6 to 1.2 V, depending on the layer, so only the mean of many is a prediction. A state's shares are as the DFT code divides it among the atoms, and another division would give other shares.", "zero_of_the_shifts": "The blank only adds HfO₂ to HfO₂, which should shift nothing, yet its vacuum step lies 0.26 ± 0.05 V from that of the stack with no layer, for an unknown cause. So the zero of these shifts is unsure by about that much, and those from the blank were mostly more negative than the measured ones.", "threshold_shift_of_all_cells_V": {"mean": -1.266, "standard_error": 0.074, "cells": 126, "mean_from_the_stack_with_no_layer": -0.997}, "r2SCAN": {"vacuum_step_hafnia_less_silica_eV": 0.365, "slab_gap_eV": 2.381, "highest_filled_state_shares": {"Si": 0.0, "O": 0.94, "Hf": 0.06, "Ra": 0.0, "Po": 0.0}, "lowest_empty_state_shares": {"Si": 0.04, "O": 0.45, "Hf": 0.0, "Ra": 0.0, "Po": 0.51}, "threshold_shift_V": -1.838, "largest_force_left_eV_per_angstrom": 0.22, "dopants": {"Po": {"effective_coordination_number": 3.44, "oxygen_bond_angstrom": 2.054, "share_of_its_oxygens_on_Si": 0.59, "share_of_its_oxygens_on_Hf": 0.32}, "Ra": {"effective_coordination_number": 6.6, "oxygen_bond_angstrom": 2.805, "share_of_its_oxygens_on_Si": 0.54, "share_of_its_oxygens_on_Hf": 0.54}}, "Si_O_Si_bridges": 40, "oxygens_on_one_Si": 16, "O_O_bonds": 0}, "structure_from_the_learned_potentials": {"cell_angstrom": [10.5, 10.5, 30.0], "elements": "Si Si O O O O O Si O O Si O O O Si O O O Si O O Si Si O O O O Si O O O O Si O Si O Si O Si O O O O O Si O Si Si Si O O Si Si O O O O O O Si O O O O O Si O Si Si O Si O O O O Hf O Hf Hf Hf O O O O O O Hf Hf Hf O O O Hf Hf Hf O O O O O Hf O O O O Hf Hf O O Hf O Hf O O O Hf Hf O O O Hf Hf O O Hf O Hf Hf O Hf O Hf O O O O O O O O O O O O Ra O O Po O O O O Po Po O O Po Ra O O O Po O O Po O", "tags": "0001110101000000110010010001101100011110110111111000000001011011000101102221221221121121121221121121222211112222121212121211112221221111111122221111111111111111111111", "positions_angstrom": [[7.484, 8.54, 6.323], [7.099, 0.85, 6.312], [1.597, 6.34, 5.981], [4.989, 9.091, 13.586], [5.156, 4.633, 12.095], [8.354, 0.826, 11.517], [4.735, 9.194, 8.99], [3.404, 8.68, 13.461], [6.748, 2.186, 5.445], [4.095, 4.14, 18.793], [2.865, 2.581, 6.448], [6.34, 3.605, 7.556], [8.898, 7.745, 6.37], [1.711, 3.65, 6.011], [1.023, 4.974, 6.622], [5.766, 0.5, 7.211], [1.357, 6.348, 10.491], [7.347, 3.306, 11.469], [5.43, 6.338, 6.087], [4.28, 2.982, 5.808], [7.831, 2.024, 13.672], [6.027, 9.98, 8.462], [9.657, 0.68, 8.142], [7.494, 5.86, 12.329], [5.428, 6.012, 7.702], [2.886, 7.628, 7.938], [1.308, 4.886, 8.224], [3.692, 4.123, 11.644], [9.295, 7.017, 10.605], [9.919, 5.189, 6.431], [6.744, 0.17, 9.719], [0.385, 6.444, 12.947], [6.574, 5.019, 8.339], [10.076, 2.051, 8.936], [5.82, 3.424, 6.015], [9.885, 2.756, 11.674], [8.384, 2.301, 12.177], [3.467, 2.611, 12.29], [1.732, 6.38, 12.075], [6.456, 7.503, 5.657], [1.46, 3.077, 10.161], [9.832, 4.624, 9.838], [7.07, 8.876, 7.871], [2.896, 7.461, 12.489], [6.663, 4.78, 11.481], [6.452, 5.062, 9.911], [8.074, 0.325, 16.292], [3.342, 2.393, 13.924], [8.088, 10.133, 10.475], [3.097, 2.569, 8.047], [2.08, 8.963, 5.852], [1.762, 10.338, 6.682], [2.645, 7.499, 6.333], [8.332, 1.097, 7.332], [2.472, 10.2, 8.126], [7.482, 9.965, 5.511], [10.321, 6.966, 8.381], [2.427, 8.88, 10.301], [4.007, 6.961, 5.644], [10.406, 6.168, 9.801], [2.704, 10.047, 12.877], [2.395, 1.121, 5.927], [9.326, 10.106, 9.359], [3.604, 4.266, 10.001], [0.201, 0.15, 7.011], [9.241, 6.435, 7.26], [7.943, 5.784, 7.951], [10.345, 3.123, 10.147], [3.154, 8.936, 8.86], [7.71, 8.871, 11.389], [2.4, 3.752, 9.029], [5.884, 4.93, 5.359], [5.563, 4.184, 22.624], [5.565, 7.685, 22.618], [8.091, 0.691, 22.819], [10.485, 7.67, 20.557], [8.088, 7.689, 22.816], [4.307, 0.685, 24.202], [5.262, 0.652, 20.559], [9.556, 4.187, 24.214], [2.837, 7.682, 22.809], [2.304, 6.016, 17.136], [4.188, 5.853, 20.604], [0.316, 0.698, 22.62], [1.553, 4.094, 19.106], [1.515, 6.098, 20.743], [4.308, 4.183, 24.207], [7.839, 2.29, 19.048], [2.673, 9.504, 19.393], [5.596, 2.437, 24.582], [9.605, 4.74, 18.417], [0.312, 4.185, 22.631], [9.557, 7.688, 24.203], [10.192, 9.09, 17.321], [0.053, 4.322, 20.441], [3.157, 2.431, 24.636], [1.445, 9.492, 21.005], [9.492, 2.501, 20.166], [0.348, 9.44, 24.565], [9.706, 7.269, 16.5], [1.725, 9.436, 23.098], [0.314, 7.684, 22.62], [2.841, 0.688, 22.811], [3.158, 9.433, 24.623], [9.509, 5.951, 20.796], [0.069, 0.673, 20.482], [5.531, 4.236, 20.451], [7.865, 9.458, 17.208], [8.407, 5.943, 24.635], [9.56, 0.689, 24.205], [5.567, 0.695, 22.622], [1.721, 2.435, 23.11], [4.661, 1.454, 14.371], [5.596, 9.436, 24.569], [4.249, 2.459, 20.716], [6.973, 5.937, 23.107], [2.773, 2.423, 19.326], [8.088, 4.188, 22.828], [6.8, 3.941, 18.786], [3.158, 5.938, 24.633], [5.266, 7.597, 20.518], [6.975, 9.44, 23.106], [1.435, 2.391, 21.007], [0.981, 8.356, 18.782], [7.831, 9.391, 19.409], [6.788, 2.429, 20.913], [4.305, 7.682, 24.197], [1.72, 5.932, 23.11], [8.409, 9.438, 24.634], [2.807, 5.76, 19.099], [0.347, 5.94, 24.581], [6.972, 2.439, 23.112], [3.661, 7.742, 18.925], [6.69, 0.615, 19.086], [9.601, 0.052, 15.82], [3.961, 0.572, 18.947], [6.618, 5.929, 20.988], [6.432, 7.911, 18.908], [9.361, 9.408, 20.853], [1.461, 0.785, 19.05], [8.409, 2.438, 24.641], [5.596, 5.936, 24.574], [0.348, 2.435, 24.584], [2.837, 4.184, 22.825], [5.075, 8.685, 16.663], [6.639, 9.429, 21.033], [3.546, 3.768, 14.714], [8.95, 7.436, 12.492], [2.513, 4.978, 12.342], [10.47, 9.152, 12.153], [1.964, 1.647, 14.392], [1.496, 9.994, 16.696], [2.926, 5.955, 15.249], [1.19, 1.471, 16.334], [7.809, 1.775, 16.979], [2.863, 2.236, 17.163], [1.35, 10.265, 11.381], [5.357, 3.352, 16.536], [4.142, 9.392, 20.824], [9.447, 0.153, 18.725], [9.087, 7.763, 18.92], [8.457, 6.201, 17.753], [4.81, 6.058, 15.864], [6.866, 10.439, 15.171], [6.162, 0.451, 13.347], [3.004, 8.181, 14.958]]}, "structure_after_r2SCAN": {"cell_angstrom": [10.5, 10.5, 30.0], "elements": "Si Si O O O O O Si O O Si O O O Si O O O Si O O Si Si O O O O Si O O O O Si O Si O Si O Si O O O O O Si O Si Si Si O O Si Si O O O O O O Si O O O O O Si O Si Si O Si O O O O Hf O Hf Hf Hf O O O O O O Hf Hf Hf O O O Hf Hf Hf O O O O O Hf O O O O Hf Hf O O Hf O Hf O O O Hf Hf O O O Hf Hf O O Hf O Hf Hf O Hf O Hf O O O O O O O O O O O O Ra O O Po O O O O Po Po O O Po Ra O O O Po O O Po O", "tags": "0001110101000000110010010001101100011110110111111000000001011011000101102221221221121121121221121121222211112222121212121211112221221111111122221111111111111111111111", "positions_angstrom": [[7.484, 8.54, 6.323], [7.099, 0.85, 6.312], [1.597, 6.34, 5.981], [5.294, 8.826, 13.318], [5.189, 4.616, 12.082], [8.437, 0.862, 11.414], [4.735, 9.194, 8.99], [3.713, 8.407, 13.377], [6.748, 2.186, 5.445], [4.531, 3.842, 18.625], [2.865, 2.581, 6.448], [6.34, 3.605, 7.556], [8.898, 7.745, 6.37], [1.711, 3.65, 6.011], [1.023, 4.974, 6.622], [5.766, 0.5, 7.211], [1.417, 6.271, 10.464], [7.38, 3.305, 11.414], [5.43, 6.338, 6.087], [4.28, 2.982, 5.808], [7.851, 1.98, 13.606], [6.027, 9.98, 8.462], [9.657, 0.68, 8.142], [7.584, 5.825, 12.332], [5.428, 6.012, 7.702], [2.886, 7.628, 7.938], [1.308, 4.886, 8.224], [3.756, 3.999, 11.638], [9.371, 7.014, 10.611], [9.919, 5.189, 6.431], [6.756, 0.104, 9.745], [0.488, 6.408, 12.914], [6.574, 5.019, 8.339], [10.076, 2.051, 8.936], [5.82, 3.424, 6.015], [9.918, 2.787, 11.681], [8.41, 2.306, 12.14], [3.605, 2.452, 12.205], [1.836, 6.258, 12.045], [6.456, 7.503, 5.657], [1.471, 3.052, 10.146], [9.845, 4.615, 9.815], [7.07, 8.876, 7.871], [3.075, 7.278, 12.359], [6.704, 4.782, 11.482], [6.47, 5.081, 9.91], [8.559, -0.05, 16.122], [3.554, 2.139, 13.855], [8.15, 10.112, 10.458], [3.097, 2.569, 8.047], [2.08, 8.963, 5.852], [1.762, 10.338, 6.682], [2.645, 7.499, 6.333], [8.332, 1.097, 7.332], [2.472, 10.2, 8.126], [7.482, 9.965, 5.511], [10.321, 6.966, 8.381], [2.425, 8.914, 10.304], [4.007, 6.961, 5.644], [10.454, 6.145, 9.787], [2.944, 9.796, 12.945], [2.395, 1.121, 5.927], [9.339, 10.07, 9.31], [3.642, 4.209, 9.994], [0.201, 0.15, 7.011], [9.241, 6.435, 7.26], [7.943, 5.784, 7.951], [10.358, 3.119, 10.148], [3.154, 8.936, 8.86], [7.851, 8.909, 11.483], [2.414, 3.745, 9.036], [5.884, 4.93, 5.359], [6.054, 3.873, 22.428], [6.056, 7.374, 22.421], [8.582, 0.38, 22.622], [10.973, 7.331, 20.377], [8.579, 7.378, 22.619], [4.798, 0.373, 24.005], [5.778, 0.333, 20.358], [10.047, 3.876, 24.017], [3.328, 7.37, 22.612], [2.756, 5.673, 16.982], [4.654, 5.548, 20.449], [0.807, 0.386, 22.424], [1.998, 3.779, 18.903], [1.992, 5.764, 20.59], [4.799, 3.872, 24.011], [8.343, 2.088, 18.859], [3.186, 9.166, 19.179], [6.088, 2.126, 24.385], [9.876, 4.114, 18.295], [0.803, 3.874, 22.434], [10.048, 7.377, 24.006], [10.67, 8.619, 17.132], [0.537, 3.935, 20.261], [3.648, 2.119, 24.44], [1.951, 9.19, 20.776], [9.99, 2.086, 20.009], [0.839, 9.128, 24.368], [10.06, 6.746, 16.396], [2.216, 9.124, 22.901], [0.806, 7.372, 22.423], [3.332, 0.377, 22.615], [3.649, 9.122, 24.426], [9.994, 5.599, 20.502], [0.575, 0.314, 20.29], [5.986, 3.929, 20.262], [8.3, 9.096, 17.02], [8.898, 5.632, 24.439], [10.051, 0.378, 24.008], [6.058, 0.384, 22.426], [2.212, 2.124, 22.914], [4.896, 1.186, 14.195], [6.087, 9.125, 24.373], [4.755, 2.128, 20.519], [7.464, 5.626, 22.91], [3.288, 2.132, 19.132], [8.579, 3.877, 22.631], [7.183, 3.641, 18.556], [3.649, 5.626, 24.436], [5.756, 7.279, 20.337], [7.466, 9.128, 22.909], [1.949, 2.054, 20.794], [1.494, 7.937, 18.597], [8.328, 9.074, 19.22], [7.302, 2.179, 20.711], [4.796, 7.371, 24.0], [2.211, 5.621, 22.913], [8.9, 9.127, 24.437], [3.265, 5.453, 18.95], [0.838, 5.628, 24.385], [7.464, 2.128, 22.916], [4.177, 7.41, 18.736], [7.276, 0.345, 18.942], [10.05, -0.384, 15.579], [4.469, 0.241, 18.746], [7.108, 5.611, 20.765], [6.954, 7.576, 18.743], [9.847, 9.101, 20.672], [1.942, 0.506, 18.783], [8.9, 2.126, 24.444], [6.087, 5.625, 24.377], [0.84, 2.123, 24.388], [3.328, 3.873, 22.628], [5.64, 8.258, 16.502], [7.121, 9.111, 20.833], [3.822, 3.517, 14.601], [9.086, 7.391, 12.501], [2.525, 4.805, 12.315], [10.6, 9.109, 12.165], [2.19, 1.407, 14.341], [1.983, 9.574, 16.542], [3.374, 5.64, 15.124], [1.598, 1.045, 16.387], [8.359, 1.41, 16.803], [3.309, 1.897, 16.967], [1.554, 10.225, 11.594], [5.848, 3.044, 16.286], [4.627, 9.082, 20.624], [10.072, -0.354, 18.454], [9.573, 7.415, 18.766], [8.859, 5.771, 17.781], [5.27, 5.707, 15.641], [7.268, 10.148, 15.005], [6.42, 0.181, 13.286], [3.436, 7.856, 14.854]]}, "run_times": ["melt and quench of 2 cells with the learned potential PET-MAD, 64 runs (166 atoms): 2,063 to 6,003 s each on 4 vCPUs (AMD EPYC, Intel Xeon).", "r²SCAN relaxation, 128 runs (166 atoms): 557 to 3,109 s each on 16 vCPUs (AMD EPYC, Intel Xeon).", "HSE06 single point, 4 runs (166 atoms): 847 to 1,569 s each on 16 vCPUs (AMD EPYC, Intel Xeon)."]}